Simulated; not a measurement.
{"formula": "CaAgSb", "space_group": "Pnma", "property": "point defect", "of": {"defect": "Te on Sb's site"}, "method": {"name": "HSE06 supercell at one k-point, with the atoms held where r²SCAN left them after a search in PBEsol, and corrected for its size", "program": "VASP 6.6.1, with our DFT code for the band gap and the permittivities, and pydefect 0.10.1 for the correction", "known_error": "Twenty donors' levels were 0.13 eV from measured ones on average, but the eight deeper than 0.1 eV were 0.3 off and the worst 1.2."}, "notes": ["Charges from +1 to −1 were calculated, in a supercell of 48 atoms whose images lie 11.5 Å apart. There, at one mean-value k-point, away from Γ, VASP relaxed eight defect structures with PBEsol, and then, with r²SCAN, the best at each charge that the defect held. A relaxation stops, often at its first step in the second functional, once it is predicted to gain under 4 meV more in the first or 8 meV in the second, and that gain is counted. One that runs out of steps may have up to 50 meV left. The size correction (after Kumagai and Oba) uses a static permittivity of 19 to 21 by axis.", "A DX centre isn't ruled out, since the search has missed that deep state of charge −1 in other such donors. Only the nearest neighbours are listed, so longer bonds may be left out.", "A shallow level's depth isn't the hybrid's own, since the model takes its mass and permittivity from the study in r²SCAN.", "The remaining notes are on the crystal's structure and ground state.", "A real form can lie above another if it is made at high pressure or temperature. DFT can also misrank two forms, as r²SCAN puts rutile above anatase, and hcp Co above bcc."], "caution": "Some of these results are doubtful; see the notes after them.", "values": {"host_band_gap_eV": 0.42, "stable_charges": [1, 0], "further_charges_may_be_stable": true, "transition_levels": [{"charges": "+1/0", "above_valence_band_eV": 0.4, "below_conduction_band_eV": 0.02, "kind": "shallow donor"}]}, "structure": {"cell": {"a": 7.713, "b": 4.586, "c": 8.47}, "sites": [["Ca", "4c", 0.0223, 0.25, 0.1932], ["Ag", "4c", 0.1382, 0.25, 0.5634], ["Sb", "4c", 0.2566, 0.25, 0.8847]], "relaxed_in": "r²SCAN", "starting_structure": "a measured one from the Crystallography Open Database"}, "ground_state": {"method": "r²SCAN", "program": "our DFT code", "energy_above_hull_meV_per_atom": 7, "magnetic_order": "none"}, "notes_on_the_results": {"notes": ["VASP then ran HSE06 on two of the defect's structures and on the perfect cell, with the atoms held. Those are the states that were stable in r²SCAN or might become so, and the hybrid hasn't tested any other charge. The valence-band top is the perfect cell's highest level, moved by r²SCAN's step from its k-point to the true top, and the gap of 0.4 eV is HSE06's by our DFT code. These values leave out spin–orbit coupling, which narrows the ground state's gap by 0.07 eV.", "As the Fermi level rises through the gap, the defect's charge goes from +1 to 0. (+1/0) is shallow: no deeper state of its electron was found, and a hydrogen-like model with a calculated band mass of 0.55 free-electron masses binds it by roughly 0.018 eV. No negative state was found to be stable in the gap.", "Counting from the valence-band top, the study from r²SCAN's energies, in the same gap, has (+1/0) shallow, about 0.018 eV from the conduction-band bottom by a hydrogen-like model.", "At a charge of +1, it has 4 Ag at 2.97 to 3.41 Å and 5 Ca at 3.23 to 3.32 Å, where Sb had 4 Ag at 2.87 to 2.98 Å and 5 Ca at 3.18 to 3.29 Å.", "In HSE06 some of the charge is in a band at a charge of 0, so that state is left out.", "These further numbers aren't settled. A state at a charge of 0 isn't counted, since some of the charge is in a band. If it is counted, then by HSE06's own states, at +1 and 0, (+1/0) lies 0.14 eV inside the conduction band. The energy of so spread an electron depends on the cell. At its one k-point, the perfect crystal's lowest empty level lies 0.39 eV above the conduction-band bottom, and the electron gains up to 0.11 eV by exchange with itself.", "The remaining notes are on the crystal's structure and ground state.", "The crystal lies 7 meV per atom above another structure of this formula, one built by analogy with a form of CaAgAs, in space group P-62m.", "In r²SCAN, a gap as narrow as this crystal's is often half the real one, or less."]}, "run_times": {"this_property": ["Our DFT code, r²SCAN single point (12 atoms, 45 k-points): 9 s on 4 vCPUs (AMD EPYC).", "Our DFT code, HSE06 single point with band energies, 4 runs (12 atoms, 54 k-points): from 2.4 min (bands at 4 k-points) to 4.7 min (bands at 13 k-points) on 16 vCPUs (AMD EPYC), summing to 13 min.", "Our DFT code, r²SCAN single point with band energies (12 atoms, 72 k-points, bands at 4 k-points): 13 s on 4 vCPUs (AMD EPYC).", "Our DFT code, r²SCAN DFPT Γ-point phonons, permittivity and Born charges with their ground state (12 atoms, 144 k-points, further k-points of its own for the field's response): 4.0 min on 16 vCPUs (AMD EPYC).", "pydefect, finite-size charge corrections, 8 runs: 2 to 3 s each on 4 vCPUs, summing to 23 s.", "Its runs, timed or not, include those on the perfect crystal, and the semilocal search for the defect's structures."]}}